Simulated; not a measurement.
{"conductor": "Mo (bcc)", "boundary": "Σ3 (112)[1-10] symmetric tilt boundary (the coherent twin)", "disorientation_deg": 60.0, "guest": "Mg", "series": ["The resistance that guests add to the Σ3 (112)[1-10] symmetric tilt boundary of Mo (bcc)", "The resistance that Mg adds to conductors' grain boundaries"], "method": "Landauer transmission at zero bias between two semi-infinite perfect crystals, from plane-wave PAW DFT in our DFT code, in r²SCAN, PBEsol and LAK (the meta-GGA of Lebeda, Aschebrock and Kümmel), all on one structure. The junction's potential comes from a slab of 39 atoms, with about 15 Å or more of each crystal, k-points that span 38 Å or more, a Gaussian smearing of 0.1 eV and no search for lower electronic states. Each crystal's potential comes from a bulk run of its own. The plane waves fade out smoothly around 450 eV in r²SCAN, 300 eV in PBEsol and 570 eV in LAK. The conductance per area, G, is averaged over the electrons' energies at 300 K, with the atoms at rest, and is summed over 2,186 inequivalent k-points in r²SCAN, which the program refined. With G₁ and G₂ the perfect crystals' ballistic conductances, the specific resistance is 1/G − (1/G₁ + 1/G₂)/2, a formula that takes the arriving electrons' directions to be randomised. 1 fΩ m² is 10⁻¹⁵ Ω m². Those sizes and methods are of the cell with 8.22 guests per nm². The clean boundary has the same cutoffs, in its own repeat.", "structure_found_by": "The clean boundary is flat, ordered and at 0 K. 3,682 trials on interatomic potentials, ranked by the learned potential PET-MAD, proposed its forms. r²SCAN relaxed the best in a periodic bicrystal, whose boundaries are about 13 Å apart, and this is the lowest that ended soundly, or the simplest that ties with it. It was then set between two perfect crystals at r²SCAN's lattice, which were held at the offset of that bicrystal's grains, and r²SCAN relaxed the 19 Å between them again, in a slab with about 7 Å or more of each. At 1.37 guests per nm², a learned potential proposed the guest's sites, r²SCAN relaxed 3 of them, and the lowest sound one was taken. Each denser cell starts from that site in a smaller repeat, with no new search, so it needn't be the lowest form at its coverage, and whether it would form wasn't calculated. Every cell was relaxed as a bicrystal with guests at one of its two boundaries, whose grains could part and slide, and then between perfect crystals as the clean one was. The guests are an ordered array, and not a random one. The dilute guest had no moment over 0.1 μB, so no cell has spin.", "tests": "On 15 ordered grain boundaries in 11 conductors, 25 Å of each crystal in the slab changed the resistance by at most 0.5%. Relaxing a region about 10 Å thicker around each of those boundaries changed its resistance by at most 2%. As a second code, SIESTA with TBtrans repeated 200 of our smaller ordered boundaries in PBEsol, on the same structures and by the same formula. Of those, 95 had a guest, and 183 were drawn at random. It gave no result on 2 more. Our DFT code's whole resistance differed from SIESTA's by a median 1.3%, and by at most 20%. In seven null tests, in which the guest was the host's own atom in a shaken supercell, the resistance came within 1.5% of the clean boundary's, and our margin for a real change is twice that. Without the refined run, what the guests add in the main method moved by a median 0.2% of the clean boundary's resistance, and by at most 3%, in 51 cells of 19 cases. A null test at copper's coherent twin was then 3.6% off, so without that run the margin is 7% at a boundary that reflects under a tenth.", "lab_check": "We found no usable measurement of what a known amount of an impurity adds to a boundary's resistance. On elemental metals' clean boundaries this method missed its lab check, as in earlier studies, since real polycrystals resisted up to several times as much.", "the_dilute_site": {"about": "In r²SCAN, PBEsol and RPBE, on r²SCAN's structures, scaled to each method's lattice, at a fixed length and at 0 K. A negative energy favours the boundary over the guest's lowest site in the bulk. In 20 tests, twice the area moved such an energy by about 0.04 eV on average (3 to 6% of the mean size), and by 0.2 eV at most. The lab check above isn't of these energies.", "sort": "in place of Mo", "distance_from_the_boundary's_plane_A": 1.35, "segregation_energy_eV": {"r²SCAN": -0.02, "PBEsol": 0.02, "RPBE": 0.0}}, "by_coverage": [{"guests_per_nm2": 1.37, "guests'_spacing_along_their_rows_and_between_those_A": [8.9, 8.2], "doubts": ["Some of these results are doubtful; see the notes after them."], "results": {"r²SCAN": {"specific_resistance_fOhm_m2": 0.753, "conductance_per_fOhm_m2": 0.6304, "perfect_crystal's_ballistic_conductance_per_fOhm_m2": 1.2, "percent_of_channels_reflected": 47.5, "program's_estimate_of_the_k_sum's_error_in_the_conductance_percent": 0.8}, "PBEsol": {"specific_resistance_fOhm_m2": 0.73, "conductance_per_fOhm_m2": 0.6513, "perfect_crystal's_ballistic_conductance_per_fOhm_m2": 1.24, "percent_of_channels_reflected": 47.5, "program's_estimate_of_the_k_sum's_error_in_the_conductance_percent": 0.8}, "LAK": {"specific_resistance_fOhm_m2": 0.784, "conductance_per_fOhm_m2": 0.6055, "perfect_crystal's_ballistic_conductance_per_fOhm_m2": 1.15, "percent_of_channels_reflected": 47.5, "program's_estimate_of_the_k_sum's_error_in_the_conductance_percent": 0.8}}, "clean_boundary's_specific_resistance_fOhm_m2": {"r²SCAN": 0.66, "PBEsol": 0.648, "LAK": 0.676}, "added_resistance_fOhm_m2": {"r²SCAN": 0.093, "PBEsol": 0.081, "LAK": 0.108}, "added_as_percent_of_the_clean": {"r²SCAN": 14, "PBEsol": 13, "LAK": 16}, "agreement": "All 3 methods with a value have it raise the resistance, by 13% to 16%.", "in_r²SCAN": {"guest's_neighbours_within_1.25_times_its_shortest_bonds_A": {"Mo": [2.72, 2.75, 2.75, 2.77, 2.77, 2.82, 2.86, 2.86, 3.07, 3.07, 3.08, 3.14, 3.14]}, "widening_over_the_clean_boundary_A": 0.01, "grains'_slide_from_the_start_A": 0.13, "largest_change_in_a_distance_under_3.5_A_from_the_start_A": 0.04, "guest's_Bader_charge_e": 1.55}, "notes_on_the_results": {"doubts": ["In r²SCAN and PBEsol and LAK this cell or the clean one lacks the second, refined self-consistent run, so their difference is less sure.", "In the transmission's longer slab r²SCAN leaves a force of 0.12 eV/Å on a relaxed atom."]}}, {"guests_per_nm2": 2.74, "guests'_spacing_along_their_rows_and_between_those_A": [5.2, 7.0], "doubts": ["Some of these results are doubtful; see the notes after them."], "results": {"r²SCAN": {"specific_resistance_fOhm_m2": 0.832, "conductance_per_fOhm_m2": 0.6001, "perfect_crystal's_ballistic_conductance_per_fOhm_m2": 1.2, "percent_of_channels_reflected": 50.0, "program's_estimate_of_the_k_sum's_error_in_the_conductance_percent": 0.7}, "PBEsol": {"specific_resistance_fOhm_m2": 0.807, "conductance_per_fOhm_m2": 0.6193, "perfect_crystal's_ballistic_conductance_per_fOhm_m2": 1.24, "percent_of_channels_reflected": 50.0, "program's_estimate_of_the_k_sum's_error_in_the_conductance_percent": 0.8}, "LAK": {"specific_resistance_fOhm_m2": 0.868, "conductance_per_fOhm_m2": 0.5763, "perfect_crystal's_ballistic_conductance_per_fOhm_m2": 1.15, "percent_of_channels_reflected": 50.0, "program's_estimate_of_the_k_sum's_error_in_the_conductance_percent": 0.7}}, "clean_boundary's_specific_resistance_fOhm_m2": {"r²SCAN": 0.66, "PBEsol": 0.648, "LAK": 0.676}, "added_resistance_fOhm_m2": {"r²SCAN": 0.172, "PBEsol": 0.159, "LAK": 0.191}, "added_as_percent_of_the_clean": {"r²SCAN": 26, "PBEsol": 25, "LAK": 28}, "agreement": "All 3 methods with a value have it raise the resistance, by 25% to 28%.", "in_r²SCAN": {"guest's_neighbours_within_1.25_times_its_shortest_bonds_A": {"Mo": [2.72, 2.74, 2.76, 2.77, 2.79, 2.8, 2.87, 2.89, 3.01, 3.03, 3.07, 3.13, 3.15]}, "widening_over_the_clean_boundary_A": 0.01, "grains'_slide_from_the_start_A": 0.23, "largest_change_in_a_distance_under_3.5_A_from_the_start_A": 0.25, "guest's_Bader_charge_e": 1.55}, "notes_on_the_results": {"doubts": ["In r²SCAN and PBEsol and LAK this cell or the clean one lacks the second, refined self-consistent run, so their difference is less sure.", "In the transmission's longer slab r²SCAN leaves a force of 0.13 eV/Å on a relaxed atom."]}}, {"guests_per_nm2": 8.22, "guests'_spacing_along_their_rows_and_between_those_A": [2.7, 4.5], "doubts": ["Some of these results are doubtful; see the notes after them."], "results": {"r²SCAN": {"specific_resistance_fOhm_m2": 1.06, "conductance_per_fOhm_m2": 0.5292, "perfect_crystal's_ballistic_conductance_per_fOhm_m2": 1.2, "percent_of_channels_reflected": 55.9, "program's_estimate_of_the_k_sum's_error_in_the_conductance_percent": 0.7}, "PBEsol": {"specific_resistance_fOhm_m2": 1.04, "conductance_per_fOhm_m2": 0.5421, "perfect_crystal's_ballistic_conductance_per_fOhm_m2": 1.24, "percent_of_channels_reflected": 56.3, "program's_estimate_of_the_k_sum's_error_in_the_conductance_percent": 0.7}, "LAK": {"specific_resistance_fOhm_m2": 1.08, "conductance_per_fOhm_m2": 0.5132, "perfect_crystal's_ballistic_conductance_per_fOhm_m2": 1.15, "percent_of_channels_reflected": 55.5, "program's_estimate_of_the_k_sum's_error_in_the_conductance_percent": 0.7}}, "clean_boundary's_specific_resistance_fOhm_m2": {"r²SCAN": 0.66, "PBEsol": 0.648, "LAK": 0.676}, "added_resistance_fOhm_m2": {"r²SCAN": 0.396, "PBEsol": 0.39, "LAK": 0.405}, "added_as_percent_of_the_clean": {"r²SCAN": 60, "PBEsol": 60, "LAK": 60}, "agreement": "All 3 methods with a value have it raise the resistance, by 60%.", "in_r²SCAN": {"guest's_neighbours_within_1.25_times_its_shortest_bonds_A": {"Mg": [2.73, 2.73], "Mo": [2.75, 2.77, 2.77, 2.83, 2.93, 2.93, 2.97, 2.97, 3.17, 3.2, 3.2]}, "widening_over_the_clean_boundary_A": 0.1, "grains'_slide_from_the_start_A": 0.44, "largest_change_in_a_distance_under_3.5_A_from_the_start_A": 0.16, "guest's_Bader_charge_e": 1.53}, "notes_on_the_results": {"doubts": ["From its start at the searched site the grains slid by 0.4 Å, and neighbours' distances changed by up to 0.2 Å. So the boundary has changed its form, and the added resistance includes that.", "In r²SCAN and PBEsol and LAK this cell or the clean one lacks the second, refined self-consistent run, so their difference is less sure.", "In the transmission's longer slab r²SCAN leaves a force of 0.12 eV/Å on a relaxed atom."]}}], "the_boundary": {"about": "In r²SCAN, for the clean boundary in the periodic bicrystal. A bond joins atoms within 3.8 Å. An atom is disturbed if its neighbours lie, as a root mean square, over a tenth of the shortest bond from their places in either grain.", "lattice_constants_A": [3.151, 3.151, 3.151], "energy_J_m2": 0.627, "excess_volume_A3_per_A2": 0.07, "repeat's_area_A2": 12.2, "the_boundary's_plane_is": "a mirror", "disturbed_atoms_per_nm2": 24.7, "net_bonds_missing_per_nm2": 8.2, "shortest_distances_A": {"bicrystal": {"Mo–Mo": 2.69}, "bulk": {"Mo–Mo": 2.73}}}, "structure_at_8.22_guests_per_nm2": {"guest's_place_among_the_atoms_between_counted_from_0": 6, "repeat_in_the_plane_A": [[4.4559, 0.0, 0.0], [0.0, 2.7287, 0.0]], "lower_crystal": {"fills_the_heights_below_A": 3.251, "vectors_A": [[0.0, 2.7287, 0.0], [-4.4559, 0.0, 0.0], [2.2279, -0.9096, 1.2863]], "atoms_A": [["Mo", -0.005, 1.34, 6.467]]}, "atoms_between_A": [["Mo", -0.005, 0.438, 3.9], ["Mo", 2.223, 2.267, 5.185], ["Mo", -0.005, 1.338, 6.48], ["Mo", 2.223, 0.443, 7.733], ["Mo", -0.005, 2.214, 9.031], ["Mo", 2.223, 1.373, 10.302], ["Mg", -0.005, 0.475, 11.681], ["Mo", 2.223, 1.885, 13.059], ["Mo", -0.005, 2.716, 14.391], ["Mo", 2.224, 0.915, 15.672], ["Mo", -0.004, 1.821, 16.925], ["Mo", 2.223, 0.011, 18.228], ["Mo", -0.005, 0.902, 19.511], ["Mo", 2.223, 1.819, 20.803], ["Mo", -0.005, 0.009, 22.082]], "upper_crystal": {"fills_the_heights_above_A": 22.724, "vectors_A": [[0.0, -2.7287, 0.0], [4.4559, 0.0, 0.0], [-2.2279, 0.9096, 1.2863]], "atoms_A": [["Mo", -0.005, 0.91, 19.508]]}}, "notes_on_the_results": {"doubts": ["In r²SCAN the guest hardly binds to this boundary, if at all, so it wouldn't gather there. Its site lies 1.4 Å from the plane."]}, "run_times": ["r²SCAN relaxation between two leads, in our DFT code, 2 runs (25 atoms): 26 to 46 s each on 16 vCPUs (AMD EPYC).", "r²SCAN relaxation of a bicrystal and its third vector, in our DFT code (120 atoms): 134 s on 32 vCPUs (AMD EPYC).", "r²SCAN relaxation of a bicrystal and its third vector, in our DFT code (120 atoms): 13 s on one H200.", "r²SCAN relaxation between two leads, in our DFT code, 2 runs (75 to 150 atoms): 63 to 392 s each on 32 vCPUs (AMD EPYC, AMD EPYC 9755).", "r²SCAN transmission in our DFT code, 2 runs (117 to 234 atoms): 1,355 to 15,883 s each on 32 vCPUs (AMD EPYC, Intel Xeon).", "PBEsol transmission in our DFT code, 2 runs (117 to 234 atoms): 2,088 to 8,242 s each on 32 vCPUs (AMD EPYC 9755).", "LAK transmission in our DFT code, in which at least one calculation stopped for want of memory (234 atoms): 992 s on 32 vCPUs (AMD EPYC 9755).", "LAK transmission in our DFT code (234 atoms): 766 s on one H100.", "r²SCAN transmission in our DFT code, 2 runs (39 atoms): 215 to 868 s each on 16 vCPUs (AMD EPYC, Intel Xeon).", "PBEsol transmission in our DFT code, 2 runs (39 atoms): 311 to 519 s each on 16 vCPUs (AMD EPYC, Intel Xeon).", "LAK transmission in our DFT code, 2 runs (39 atoms): 343 to 757 s each on 16 vCPUs (AMD EPYC, AMD EPYC 9R45).", "r²SCAN relaxation of a bicrystal and its third vector, in our DFT code, 4 runs (20 to 60 atoms): 15 to 211 s each on 16 vCPUs (AMD EPYC, Intel Xeon 6975P-C).", "LAK transmission in our DFT code (117 atoms): 2,470 s on 32 vCPUs (AMD EPYC)."]}